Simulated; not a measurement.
{"material": "amorphous Ge₂Y₂O₇ on Si", "family": "amorphous insulators on silicon, germanium and other cubic channels", "design": {"channel": "Si", "host": "Ge", "guest": "Y", "share": 0.5, "nitrogen": 0}, "what": "one periodic stack of amorphous Ge₂Y₂O₇ and Si(001), with two interfaces", "formula": "Y22Ge22O93Si88", "method": "A stack is periodic, with two abrupt interfaces on Si(001), and has no native oxide, interlayer, hydrogen or fixed charge. The insulator has just enough extra anions to take the electrons of the faces' cut bonds. The insulator was melted and quenched between the faces by the learned potential PET-MAD, with every mass set to 25 u, under restraints that keep the channel whole, its back bonds free of anions, the anions apart and the film unpolarised. Then r²SCAN relaxed it for up to about eight steps at one k-point, with the channel's inner planes held, and lined up the two sides by the potentials at their atoms. The insulator's edges are medians over 6 cells of the glass alone, which PET-MAD quenched and r²SCAN relaxed. They are from PBE0 with 1/ε∞ of exact exchange, in one snapshot of PET-MAD's zero-point and 300 K vibrations. The channel's edges are HSE06's at r²SCAN's lattice, with the valence edge raised as spin–orbit coupling raises r²SCAN's. The code is our DFT code, but for the channel's lattice and spin–orbit shift and the glass's ε∞, which are VASP's.", "check_against_measurements": {"summary": "This method failed its check, against internal photoemission from one group on 12 channels and photoemission from seven groups on silicon. Between channels, a change in the insulator's conduction edge over the channel's valence edge was 0.68 eV off (root mean square), where 0.5 was allowed and predicting no change gives 0.70. A change of insulator was 0.69 eV off for electrons, against 0.64, and 0.87 for holes, against 0.92. Without silica, both were about twice as far off as predicting no change. Against internal photoemission, the conduction edges of insulators other than silica lay 0.5 eV too low on silicon, on average, and 0.5 eV too high on germanium. Barriers for holes were 0.7 eV too high on average, and Al₂O₃'s and HfO₂'s on silicon 0.9 to 2.3 eV too high. Nine of the alloy channels weren't compared, SiGe among them. The channel's gap, which the barrier for electrons subtracts, is unchecked, as are the density, the permittivity and the bonds.", "properties": {}}, "caveats": ["The potential feels no long-range field, and it sets where the ions near the interface end up, and so the interface's dipole. Melting eight pairs again in r²SCAN moved their mean barriers by up to 0.7 eV, and the standard errors leave that out.", "A stack has a gap if r²SCAN gives it over 0.3 eV at its one k-point. The others are averaged in, and the mean is unsound if they are the majority.", "By our own rule, a cell is partly crystallised if its cations' strongest Bragg peak is over half a perfect crystal's. Glassy ones have 0.15 to 0.4 of it, and some lie between.", "The hybrid's gaps of these glasses can miss those of real films by about 2 eV either way. Silica's is 9.9 eV against a measured 8.9 (Afanas'ev and Stesmans, 2000)."], "against_photoemission": "This very pair wasn't compared. In the check's Y₂O₃ on Si, the insulator's conduction edge over the channel's valence edge is 0.13 eV below the median of 2 series of measurements (whose values span 0.4 eV), and the barrier for holes is 0.14 eV below the median of 2 series of measurements (whose values span 0.8 eV). This design may miss by another amount.", "this_stack": {"electron_barrier_ev": 1.043, "hole_barrier_ev": 3.873, "r2scan_gap_at_one_k_point_ev": 0.436}, "mean_of_all_stacks": {"electron_barrier_ev": null, "hole_barrier_ev": null, "percent_with_a_gap": 40.0}, "partly_crystallised": false, "strongest_bragg_peak_of_the_cations": 0.236, "mean_atom_of_the_channel_faces": {"bonds_to_insulator_anions": 2.062, "bonds_to_insulator_cations": 0.0, "bonds_along_the_face": 0.0, "share_with_under_four_bonds": 0.0}, "largest_force_left_ev_angstrom": 0.045, "quench_ps": 13.8, "structure_from_learned_potential": {"lattice_angstrom": [[10.88, 0.0, 0.0], [0.0, 10.88, 0.0], [0.0, 0.0, 32.526]], "sites_fractional": [["Si", 0.0264, 0.0116, 0.4152], ["Si", 0.2259, 0.2286, 0.4146], ["Si", 0.0108, 0.5287, 0.4165], ["Si", 0.2248, 0.7314, 0.4181], ["Si", 0.5247, 0.0223, 0.4213], ["Si", 0.7023, 0.2514, 0.4453], ["Si", 0.5182, 0.5163, 0.4215], ["Si", 0.7315, 0.7215, 0.4178], ["Si", 0.1235, 0.3815, 0.3768], ["Si", 0.3787, 0.1228, 0.3778], ["Si", 0.1286, 0.8719, 0.3733], ["Si", 0.3737, 0.6211, 0.3789], ["Si", 0.6354, 0.367, 0.3827], ["Si", 0.8819, 0.1181, 0.3752], ["Si", 0.6275, 0.8758, 0.3791], ["Si", 0.8722, 0.6263, 0.3727], ["Si", 0.9981, 0.2539, 0.3353], ["Si", 0.2547, 0.0007, 0.3342], ["Si", 0.9986, 0.7514, 0.3329], ["Si", 0.2519, 0.5002, 0.3347], ["Si", 0.5047, 0.2518, 0.3372], ["Si", 0.7491, 0.9989, 0.3353], ["Si", 0.4974, 0.7522, 0.3366], ["Si", 0.7482, 0.4928, 0.3353], ["Si", 0.125, 0.125, 0.2927], ["Si", 0.375, 0.375, 0.2927], ["Si", 0.125, 0.625, 0.2927], ["Si", 0.375, 0.875, 0.2927], ["Si", 0.625, 0.125, 0.2927], ["Si", 0.875, 0.375, 0.2927], ["Si", 0.625, 0.625, 0.2927], ["Si", 0.875, 0.875, 0.2927], ["Si", 0.0, 0.0, 0.2509], ["Si", 0.25, 0.25, 0.2509], ["Si", 0.0, 0.5, 0.2509], ["Si", 0.25, 0.75, 0.2509], ["Si", 0.5, 0.0, 0.2509], ["Si", 0.75, 0.25, 0.2509], ["Si", 0.5, 0.5, 0.2509], ["Si", 0.75, 0.75, 0.2509], ["Si", 0.125, 0.375, 0.2091], ["Si", 0.375, 0.125, 0.2091], ["Si", 0.125, 0.875, 0.2091], ["Si", 0.375, 0.625, 0.2091], ["Si", 0.625, 0.375, 0.2091], ["Si", 0.875, 0.125, 0.2091], ["Si", 0.625, 0.875, 0.2091], ["Si", 0.875, 0.625, 0.2091], ["Si", 0.0, 0.25, 0.1672], ["Si", 0.25, 0.0, 0.1672], ["Si", 0.0, 0.75, 0.1672], ["Si", 0.25, 0.5, 0.1672], ["Si", 0.5, 0.25, 0.1672], ["Si", 0.75, 0.0, 0.1672], ["Si", 0.5, 0.75, 0.1672], ["Si", 0.75, 0.5, 0.1672], ["Si", 0.125, 0.125, 0.1254], ["Si", 0.375, 0.375, 0.1254], ["Si", 0.125, 0.625, 0.1254], ["Si", 0.375, 0.875, 0.1254], ["Si", 0.625, 0.125, 0.1254], ["Si", 0.875, 0.375, 0.1254], ["Si", 0.625, 0.625, 0.1254], ["Si", 0.875, 0.875, 0.1254], ["Si", 0.9986, 0.001, 0.08], ["Si", 0.2473, 0.2535, 0.0842], ["Si", 0.9957, 0.5064, 0.0845], ["Si", 0.2444, 0.7554, 0.0824], ["Si", 0.501, 0.9984, 0.0843], ["Si", 0.7517, 0.249, 0.082], ["Si", 0.5012, 0.5, 0.0819], ["Si", 0.7519, 0.7489, 0.0814], ["Si", 0.1201, 0.3811, 0.0446], ["Si", 0.3764, 0.1295, 0.0449], ["Si", 0.1202, 0.8764, 0.0355], ["Si", 0.3727, 0.6287, 0.0423], ["Si", 0.629, 0.3758, 0.0392], ["Si", 0.8778, 0.1304, 0.0364], ["Si", 0.6223, 0.8727, 0.0406], ["Si", 0.8788, 0.626, 0.0382], ["Si", 0.9925, 0.2838, 0.9964], ["Si", 0.2761, 0.9931, 0.0012], ["Si", 0.0204, 0.7241, 0.9904], ["Si", 0.2301, 0.5175, 0.0023], ["Si", 0.5132, 0.231, 0.0005], ["Si", 0.7228, 0.0195, 0.9993], ["Si", 0.4728, 0.7706, 0.9984], ["Si", 0.7741, 0.4797, 0.996], ["O", 0.0657, 0.7854, 0.6696], ["O", 0.175, 0.6721, 0.856], ["O", 0.7314, 0.151, 0.7667], ["Ge", 0.7434, 0.8541, 0.8315], ["Y", 0.8671, 0.38, 0.5074], ["O", 0.3829, 0.8903, 0.991], ["O", 0.9339, 0.3922, 0.5802], ["O", 0.9422, 0.5689, 0.6966], ["O", 0.6254, 0.6559, 0.7328], ["O", 0.9419, 0.081, 0.8294], ["O", 0.8359, 0.2017, 0.4589], ["Ge", 0.935, 0.6878, 0.6619], ["O", 0.4327, 0.8701, 0.5382], ["O", 0.1262, 0.1206, 0.4251], ["Y", 0.938, 0.0693, 0.5112], ["Y", 0.6379, 0.8187, 0.6963], ["Y", 0.303, 0.6234, 0.9109], ["O", 0.6291, 0.061, 0.6071], ["Y", 0.7932, 0.8835, 0.5872], ["O", 0.4594, 0.4568, 0.6952], ["O", 0.9743, 0.7515, 0.9452], ["O", 0.589, 0.323, 0.5791], ["O", 0.1036, 0.2807, 0.8737], ["O", 0.9261, 0.5841, 0.5293], ["Y", 0.9546, 0.207, 0.6141], ["Y", 0.1499, 0.1887, 0.7287], ["Ge", 0.546, 0.9734, 0.5149], ["O", 0.2021, 0.9886, 0.8701], ["O", 0.9138, 0.6576, 0.6096], ["O", 0.6676, 0.4719, 0.8639], ["Y", 0.464, 0.4285, 0.8463], ["Y", 0.9447, 0.977, 0.6815], ["O", 0.2842, 0.8052, 0.4574], ["O", 0.6263, 0.9651, 0.8299], ["Y", 0.9661, 0.7523, 0.492], ["Y", 0.3385, 0.0781, 0.8299], ["O", 0.691, 0.3919, 0.7166], ["Y", 0.5516, 0.1373, 0.9114], ["O", 0.7688, 0.2477, 0.6441], ["O", 0.0583, 0.8531, 0.8107], ["O", 0.4941, 0.1512, 0.7914], ["Ge", 0.1791, 0.3167, 0.5021], ["O", 0.7589, 0.9509, 0.9564], ["O", 0.0217, 0.3577, 0.7238], ["Y", 0.0908, 0.4825, 0.842], ["O", 0.0023, 0.0383, 0.7449], ["O", 0.5595, 0.9465, 0.7469], ["Y", 0.4768, 0.3612, 0.5185], ["O", 0.5458, 0.1994, 0.6753], ["O", 0.2851, 0.4673, 0.959], ["O", 0.3021, 0.7461, 0.6343], ["O", 0.8881, 0.0183, 0.6196], ["O", 0.4213, 0.2374, 0.8714], ["O", 0.8267, 0.7996, 0.6694], ["O", 0.4592, 0.4673, 0.463], ["Ge", 0.3865, 0.9425, 0.7337], ["O", 0.695, 0.7005, 0.8367], ["O", 0.4844, 0.9573, 0.4651], ["O", 0.4686, 0.6026, 0.8783], ["Ge", 0.9823, 0.5435, 0.5775], ["Ge", 0.6512, 0.1781, 0.5678], ["O", 0.7118, 0.5386, 0.9566], ["Y", 0.47, 0.2583, 0.7344], ["O", 0.3167, 0.0493, 0.5966], ["Ge", 0.3406, 0.5019, 0.7279], ["O", 0.6075, 0.8047, 0.6184], ["O", 0.174, 0.1627, 0.7991], ["O", 0.2813, 0.2453, 0.5382], ["Ge", 0.2212, 0.7376, 0.6788], ["O", 0.3448, 0.9147, 0.7866], ["Ge", 0.7756, 0.5505, 0.8348], ["O", 0.1336, 0.6234, 0.9859], ["O", 0.0706, 0.1202, 0.5655], ["O", 0.1409, 0.5536, 0.5885], ["O", 0.6224, 0.6234, 0.4291], ["O", 0.2189, 0.9901, 0.5146], ["O", 0.7367, 0.0092, 0.6884], ["O", 0.8047, 0.184, 0.551], ["Ge", 0.619, 0.0513, 0.7836], ["O", 0.2731, 0.4487, 0.8742], ["O", 0.4512, 0.2614, 0.9563], ["O", 0.7415, 0.1253, 0.8955], ["Ge", 0.2256, 0.0967, 0.5576], ["Y", 0.6335, 0.6458, 0.9095], ["Ge", 0.9662, 0.9676, 0.7917], ["Y", 0.0501, 0.8301, 0.8867], ["O", 0.992, 0.0065, 0.9159], ["O", 0.0923, 0.5717, 0.7754], ["O", 0.2817, 0.3532, 0.7381], ["O", 0.5233, 0.4241, 0.7786], ["O", 0.536, 0.1329, 0.5297], ["O", 0.7719, 0.496, 0.783], ["Y", 0.2518, 0.2933, 0.9225], ["Y", 0.2241, 0.744, 0.7938], ["O", 0.615, 0.1224, 0.984], ["O", 0.6658, 0.3376, 0.4854], ["O", 0.1788, 0.4761, 0.5081], ["O", 0.1048, 0.6453, 0.4345], ["O", 0.9174, 0.5755, 0.8555], ["Y", 0.6118, 0.3916, 0.6509], ["Ge", 0.2933, 0.8478, 0.5093], ["O", 0.9892, 0.9474, 0.4582], ["O", 0.6091, 0.136, 0.4378], ["O", 0.3518, 0.6071, 0.7665], ["O", 0.8022, 0.759, 0.4585], ["Ge", 0.2465, 0.5684, 0.5475], ["Ge", 0.6754, 0.1212, 0.6574], ["Y", 0.8412, 0.3093, 0.7574], ["O", 0.4503, 0.8984, 0.6837], ["O", 0.0328, 0.2609, 0.5003], ["Ge", 0.6332, 0.5085, 0.7499], ["O", 0.8792, 0.3772, 0.9832], ["O", 0.0898, 0.2615, 0.9611], ["O", 0.8212, 0.8896, 0.7852], ["Ge", 0.8379, 0.0103, 0.9118], ["O", 0.66, 0.5717, 0.6345], ["O", 0.9731, 0.3288, 0.8076], ["Ge", 0.0488, 0.2032, 0.8318], ["Y", 0.4232, 0.8985, 0.618], ["O", 0.8239, 0.8702, 0.8778], ["O", 0.2305, 0.8102, 0.9255], ["O", 0.2118, 0.7239, 0.5316], ["Ge", 0.6202, 0.6541, 0.591], ["O", 0.2612, 0.0584, 0.9549], ["O", 0.2727, 0.283, 0.459], ["O", 0.3321, 0.0947, 0.7247], ["O", 0.4961, 0.7136, 0.9533], ["O", 0.6895, 0.9347, 0.5305], ["Ge", 0.0637, 0.5112, 0.7275], ["O", 0.2031, 0.5716, 0.6973], ["O", 0.0511, 0.1452, 0.6701], ["O", 0.2516, 0.8251, 0.7228], ["Ge", 0.2904, 0.9526, 0.9137], ["O", 0.4379, 0.9813, 0.8944], ["O", 0.9345, 0.4751, 0.4539], ["O", 0.9314, 0.8826, 0.5387], ["O", 0.3937, 0.5178, 0.5538]]}, "structure_after_r2scan": {"lattice_angstrom": [[10.88, 0.0, 0.0], [0.0, 10.88, 0.0], [0.0, 0.0, 32.526]], "sites_fractional": [["Si", 0.0277, 0.0114, 0.4159], ["Si", 0.2262, 0.2272, 0.4168], ["Si", 0.0088, 0.5277, 0.4172], ["Si", 0.2225, 0.7291, 0.4184], ["Si", 0.5211, 0.027, 0.42], ["Si", 0.7016, 0.2516, 0.4466], ["Si", 0.5163, 0.5175, 0.4219], ["Si", 0.7286, 0.7221, 0.4188], ["Si", 0.1236, 0.38, 0.379], ["Si", 0.3767, 0.1268, 0.3777], ["Si", 0.129, 0.8718, 0.3731], ["Si", 0.372, 0.6211, 0.3785], ["Si", 0.6354, 0.3672, 0.3831], ["Si", 0.8847, 0.1145, 0.374], ["Si", 0.6255, 0.8766, 0.3803], ["Si", 0.8706, 0.6271, 0.374], ["Si", 0.9993, 0.2547, 0.3357], ["Si", 0.2547, 0.0017, 0.3342], ["Si", 0.9973, 0.7503, 0.3333], ["Si", 0.2498, 0.4985, 0.3351], ["Si", 0.5049, 0.2531, 0.337], ["Si", 0.7471, 0.9979, 0.3355], ["Si", 0.4974, 0.7525, 0.3368], ["Si", 0.7486, 0.4937, 0.3357], ["Si", 0.125, 0.125, 0.2927], ["Si", 0.375, 0.375, 0.2927], ["Si", 0.125, 0.625, 0.2927], ["Si", 0.375, 0.875, 0.2927], ["Si", 0.625, 0.125, 0.2927], ["Si", 0.875, 0.375, 0.2927], ["Si", 0.625, 0.625, 0.2927], ["Si", 0.875, 0.875, 0.2927], ["Si", 0.0, 0.0, 0.2509], ["Si", 0.25, 0.25, 0.2509], ["Si", 0.0, 0.5, 0.2509], ["Si", 0.25, 0.75, 0.2509], ["Si", 0.5, 0.0, 0.2509], ["Si", 0.75, 0.25, 0.2509], ["Si", 0.5, 0.5, 0.2509], ["Si", 0.75, 0.75, 0.2509], ["Si", 0.125, 0.375, 0.2091], ["Si", 0.375, 0.125, 0.2091], ["Si", 0.125, 0.875, 0.2091], ["Si", 0.375, 0.625, 0.2091], ["Si", 0.625, 0.375, 0.2091], ["Si", 0.875, 0.125, 0.2091], ["Si", 0.625, 0.875, 0.2091], ["Si", 0.875, 0.625, 0.2091], ["Si", 0.0, 0.25, 0.1672], ["Si", 0.25, 0.0, 0.1672], ["Si", 0.0, 0.75, 0.1672], ["Si", 0.25, 0.5, 0.1672], ["Si", 0.5, 0.25, 0.1672], ["Si", 0.75, 0.0, 0.1672], ["Si", 0.5, 0.75, 0.1672], ["Si", 0.75, 0.5, 0.1672], ["Si", 0.125, 0.125, 0.1254], ["Si", 0.375, 0.375, 0.1254], ["Si", 0.125, 0.625, 0.1254], ["Si", 0.375, 0.875, 0.1254], ["Si", 0.625, 0.125, 0.1254], ["Si", 0.875, 0.375, 0.1254], ["Si", 0.625, 0.625, 0.1254], ["Si", 0.875, 0.875, 0.1254], ["Si", 0.9984, 0.0002, 0.0806], ["Si", 0.248, 0.2525, 0.0848], ["Si", 0.995, 0.5064, 0.085], ["Si", 0.2455, 0.7541, 0.083], ["Si", 0.5012, 0.9976, 0.0843], ["Si", 0.7508, 0.2485, 0.0821], ["Si", 0.5018, 0.4986, 0.0825], ["Si", 0.7524, 0.7485, 0.0818], ["Si", 0.1182, 0.3777, 0.0463], ["Si", 0.3759, 0.1288, 0.0449], ["Si", 0.1208, 0.8745, 0.0366], ["Si", 0.3722, 0.6253, 0.0432], ["Si", 0.6266, 0.3737, 0.0391], ["Si", 0.876, 0.1278, 0.0371], ["Si", 0.6222, 0.8707, 0.0407], ["Si", 0.8776, 0.6249, 0.0383], ["Si", 0.9902, 0.2807, 0.9989], ["Si", 0.2766, 0.9891, 0.0026], ["Si", 0.0235, 0.7217, 0.9931], ["Si", 0.2283, 0.5124, 0.005], ["Si", 0.5133, 0.227, 0.0003], ["Si", 0.7221, 0.0177, 0.9999], ["Si", 0.4718, 0.7671, 0.9999], ["Si", 0.7735, 0.4767, 0.9975], ["O", 0.0721, 0.7586, 0.6741], ["O", 0.164, 0.6568, 0.8599], ["O", 0.7267, 0.1212, 0.7626], ["Ge", 0.7451, 0.8301, 0.8329], ["Y", 0.8678, 0.3792, 0.5083], ["O", 0.3838, 0.8878, 0.9915], ["O", 0.9321, 0.3836, 0.5816], ["O", 0.9473, 0.5386, 0.6973], ["O", 0.6109, 0.6349, 0.7378], ["O", 0.9351, 0.0617, 0.8277], ["O", 0.8349, 0.204, 0.462], ["Ge", 0.938, 0.6673, 0.6665], ["O", 0.4338, 0.8719, 0.5368], ["O", 0.1263, 0.1193, 0.4285], ["Y", 0.9354, 0.0686, 0.5097], ["Y", 0.6297, 0.7815, 0.6935], ["Y", 0.2921, 0.6113, 0.9149], ["O", 0.6237, 0.0548, 0.604], ["Y", 0.7763, 0.891, 0.5814], ["O", 0.4562, 0.439, 0.6999], ["O", 0.9778, 0.7522, 0.9478], ["O", 0.5891, 0.3219, 0.581], ["O", 0.1028, 0.2604, 0.8742], ["O", 0.9309, 0.5824, 0.5323], ["Y", 0.9478, 0.194, 0.6152], ["Y", 0.1473, 0.1607, 0.7292], ["Ge", 0.5372, 0.9814, 0.5119], ["O", 0.2041, 0.9747, 0.8717], ["O", 0.9081, 0.6374, 0.6147], ["O", 0.6462, 0.4524, 0.8648], ["Y", 0.4408, 0.4276, 0.8437], ["Y", 0.9289, 0.9612, 0.682], ["O", 0.2811, 0.7948, 0.4594], ["O", 0.6269, 0.9385, 0.8292], ["Y", 0.9614, 0.7479, 0.4915], ["Y", 0.3348, 0.0644, 0.8305], ["O", 0.6948, 0.375, 0.7166], ["Y", 0.55, 0.1437, 0.9088], ["O", 0.762, 0.2324, 0.6454], ["O", 0.0618, 0.8365, 0.8133], ["O", 0.4946, 0.1196, 0.7909], ["Ge", 0.1812, 0.3106, 0.5047], ["O", 0.7619, 0.947, 0.9577], ["O", 0.0226, 0.3329, 0.7291], ["Y", 0.0797, 0.4644, 0.8453], ["O", 0.0029, 0.0089, 0.7445], ["O", 0.5571, 0.9121, 0.7466], ["Y", 0.4747, 0.3641, 0.5185], ["O", 0.5375, 0.1862, 0.6736], ["O", 0.282, 0.4553, 0.9624], ["O", 0.3046, 0.7151, 0.6366], ["O", 0.8811, 0.004, 0.6197], ["O", 0.4124, 0.231, 0.868], ["O", 0.83, 0.7736, 0.6802], ["O", 0.4572, 0.4704, 0.464], ["Ge", 0.3863, 0.9132, 0.7349], ["O", 0.6925, 0.6784, 0.8389], ["O", 0.4684, 0.9666, 0.4635], ["O", 0.4531, 0.5958, 0.8792], ["Ge", 0.9829, 0.5345, 0.58], ["Ge", 0.6464, 0.1778, 0.5669], ["O", 0.7105, 0.5318, 0.9572], ["Y", 0.4686, 0.2268, 0.7351], ["O", 0.3039, 0.0269, 0.5987], ["Ge", 0.3417, 0.4693, 0.7362], ["O", 0.6077, 0.7942, 0.6144], ["O", 0.1655, 0.1416, 0.7995], ["O", 0.2763, 0.2352, 0.542], ["Ge", 0.2259, 0.7034, 0.6816], ["O", 0.3413, 0.8928, 0.7883], ["Ge", 0.7632, 0.5235, 0.8376], ["O", 0.135, 0.619, 0.9867], ["O", 0.0639, 0.1111, 0.5664], ["O", 0.1413, 0.5448, 0.5914], ["O", 0.6194, 0.624, 0.4303], ["O", 0.2132, 0.9823, 0.5159], ["O", 0.7198, 0.9834, 0.6839], ["O", 0.8014, 0.1763, 0.5525], ["Ge", 0.6185, 0.0198, 0.7823], ["O", 0.2601, 0.4374, 0.8784], ["O", 0.4498, 0.2565, 0.9559], ["O", 0.7367, 0.1121, 0.8931], ["Ge", 0.2191, 0.0857, 0.5595], ["Y", 0.6218, 0.631, 0.9107], ["Ge", 0.9663, 0.9441, 0.792], ["Y", 0.0517, 0.8252, 0.8897], ["O", 0.9878, 0.0047, 0.9132], ["O", 0.0813, 0.555, 0.7787], ["O", 0.2838, 0.3188, 0.7412], ["O", 0.5224, 0.393, 0.778], ["O", 0.5276, 0.138, 0.5297], ["O", 0.7646, 0.4709, 0.7856], ["Y", 0.2462, 0.281, 0.9254], ["Y", 0.2232, 0.7222, 0.7991], ["O", 0.6162, 0.1206, 0.9836], ["O", 0.6637, 0.3377, 0.487], ["O", 0.1906, 0.4698, 0.5112], ["O", 0.1031, 0.644, 0.4353], ["O", 0.9032, 0.5437, 0.8597], ["Y", 0.6065, 0.3804, 0.6537], ["Ge", 0.2923, 0.8428, 0.5103], ["O", 0.9875, 0.9442, 0.4581], ["O", 0.6105, 0.134, 0.4394], ["O", 0.3384, 0.5519, 0.7818], ["O", 0.7957, 0.7573, 0.4607], ["Ge", 0.2504, 0.5642, 0.5515], ["Ge", 0.6662, 0.1053, 0.6558], ["Y", 0.8371, 0.2849, 0.7596], ["O", 0.4461, 0.8762, 0.6826], ["O", 0.0331, 0.2611, 0.5021], ["Ge", 0.63, 0.4847, 0.7509], ["O", 0.8793, 0.3751, 0.9848], ["O", 0.0847, 0.2527, 0.9629], ["O", 0.8243, 0.8617, 0.7866], ["Ge", 0.8329, 0.9998, 0.9112], ["O", 0.6342, 0.577, 0.6463], ["O", 0.9617, 0.3091, 0.811], ["Ge", 0.0426, 0.1831, 0.8331], ["Y", 0.4136, 0.8748, 0.6177], ["O", 0.8211, 0.8538, 0.8796], ["O", 0.234, 0.8029, 0.9276], ["O", 0.22, 0.7209, 0.5369], ["Ge", 0.632, 0.6348, 0.596], ["O", 0.2582, 0.0517, 0.9557], ["O", 0.2761, 0.2769, 0.462], ["O", 0.3292, 0.0647, 0.7253], ["O", 0.4936, 0.7069, 0.955], ["O", 0.6839, 0.9451, 0.5243], ["Ge", 0.0621, 0.487, 0.7315], ["O", 0.2079, 0.542, 0.704], ["O", 0.038, 0.1297, 0.672], ["O", 0.2695, 0.7796, 0.7266], ["Ge", 0.2947, 0.9447, 0.9155], ["O", 0.4394, 0.9818, 0.8959], ["O", 0.9338, 0.4804, 0.4563], ["O", 0.9225, 0.8808, 0.5373], ["O", 0.399, 0.5164, 0.5582]]}, "definitions": "The barrier for holes is the channel's valence edge less the insulator's, and that for electrons is the insulator's conduction edge less the channel's. By our own rule, the glass's valence edge passes over one filled level for every 20 anions, which in oxides usually puts it 0.2 to 0.7 eV under the highest, and with nitrogen can put it further. Its conduction edge passes over up to as many empty levels that are spread over fewer than ten atoms.", "notes_on_the_results": {"why_null": "Most of this design's stacks have no gap, so charge can cross their interfaces and pin the line-up. The mean barriers are left null, as are those of each stack with no gap."}, "run_times": ["r²SCAN and HSE06 on the channel's crystal in our DFT code (8 atoms): 26 s on 16 vCPUs (Intel Xeon).", "melt, quench and vibrations of the glass with PET-MAD, 6 runs (110 atoms): 1,279 to 2,156 s each on 4 vCPUs (AMD EPYC, Intel Xeon).", "r²SCAN relaxation of the glass in our DFT code, 6 runs (110 atoms): 194 to 451 s each on 16 vCPUs (AMD EPYC, Intel Xeon).", "levels of the glass in our DFT code, once with HSE06 and twice with dielectric-dependent PBE0, 6 runs (110 atoms): 304 to 824 s each on 16 vCPUs (AMD EPYC, Intel Xeon).", "melt and quench of the insulator on the channel with PET-MAD, 10 runs (225 atoms): 1,049 to 1,300 s each on 16 vCPUs (AMD EPYC).", "r²SCAN relaxation of the stack in our DFT code, 10 runs (225 atoms): 110 to 532 s each on 16 vCPUs (AMD EPYC, Intel Xeon)."]}